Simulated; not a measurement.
{"formula": "SrCuPuSe3", "space_group": "Cmcm", "property": "relaxed structure and formation energy", "method": {"name": "r²SCAN+rVV10", "program": "dft", "known_error": "On compounds of Pa to Cm in our tests, with or without rVV10, it missed over 50 measured formation enthalpies by 0.07 to 0.08 eV per atom and 147 volumes by 2.2% on average."}, "notes": ["A learned potential took the relaxation's first steps, and DFT finished it. No distortion of lower symmetry was looked for, except any that an order of spins or orbitals brings, so the crystal may be unstable against one.", "The values with spin–orbit coupling rest on a further run, with no atom moved and the spins started along c. All the others leave it out. With Pa to Cm we haven't tested the coupling's effect on the formation energy against measurement, and it can differ much between functionals and between programs.", "The hull is built from a list of measured and predicted phases of these elements, in the same method. Most of those were relaxed by a learned potential and then loosely by DFT, which in a few left the potential's cell as it was.", "In our tests the cohesive energies of 22 transition metals missed by 0.4 eV per atom on average, and a compound carries its elements' errors in proportion.", "In our tests the cohesive energies of Th to Cm missed by up to 1 eV per atom.", "The density takes Pu's mass number as 244.", "A label such as Se1 counts that element's sites, in the structure's order.", "Our list of phases has no other structure of this formula, so none was compared.", "A partly filled 5f shell has several states in r²SCAN, and a calculation can end in one that is up to 0.1 eV per atom above the lowest, with another gap and another ranking of the magnetic orders.", "The moments on plutonium are the spins alone, without the orbital moment, which opposes the spin and is usually as large or larger. The real moments on plutonium, and their order, may be quite different, or they may vanish. With five 5f electrons plutonium's real moment is about 1 μB at most, and with six it is zero, so a larger spin here doesn't mean a larger real moment.", "Plutonium has no stable isotope, so this crystal is radioactive.", "r²SCAN+rVV10 can choose the wrong magnetic order, or give one to a crystal that really has none."], "caution": "Some of these results are doubtful; see the notes after them.", "values": {"formation_energy_eV_per_atom": -1.666, "energy_above_hull_meV_per_atom": 0, "cohesive_energy_eV_per_atom": 4.65, "band_gap_eV": 0.38, "gap_is_direct": false, "least_direct_gap_eV": 0.66, "density_g_per_cm3": 7.03, "volume_Å3_per_atom": 24.9, "magnetic_order": "ferromagnetic", "kind_of_order_is_decided_in_this_method": false, "net_moment_μB_per_formula_unit": 5.0, "formation_energy_with_spin_orbit_eV_per_atom": -1.65, "band_gap_with_spin_orbit_eV": 0.43, "dimensions_of_bonding": 3, "is_polar": false, "nearest_neighbours_Å": {"Cu–Se": 2.44, "Pu–Se": 2.89, "Sr–Se": 3.1}, "neighbours": {"Sr": "8 Se (2 at 3.10, 4 at 3.17 and 2 at 3.77 Å) and 3 Cu (2 at 3.61 and 1 at 3.77 Å) [1 more Se at 4.42 Å]", "Cu": "4 Se (2 at 2.44 and 2 at 2.52 Å) [CuSe₄ tetrahedron, angles 104 to 111°]", "Pu": "6 Se (2 at 2.89 and 4 at 2.91 Å) [PuSe₆ octahedron]", "Se1": "2 Cu at 2.52 Å (110° apart), 2 Pu at 2.89 Å and 2 Sr at 3.10 Å", "Se2": "1 Cu at 2.44 Å, 2 Pu at 2.91 Å and 3 Sr (2 at 3.17 and 1 at 3.77 Å)"}, "shortest_distances_of_other_pairs_Å": {"Cu–Pu": 3.41}, "lowest_mixture_of_other_formulas": [{"formula": "SrPu2Se4", "space_group": "I-42d", "share_of_atoms": 0.583, "formation_energy_eV_per_atom": -2.066, "structure_is_by_analogy": true}, {"formula": "Cu3Se2", "space_group": "P-42_1m", "share_of_atoms": 0.208, "formation_energy_eV_per_atom": -0.182, "structure_is_from": "the Materials Project"}, {"formula": "SrSe", "space_group": "Fm-3m", "share_of_atoms": 0.167, "formation_energy_eV_per_atom": -2.388, "structure_is_from": "the Materials Project"}, {"formula": "Cu", "share_of_atoms": 0.042}], "energy_above_that_mixture_meV_per_atom": -25}, "structure": {"cell": {"a": 4.112, "b": 13.477, "c": 10.784}, "sites": [["Sr", "4c", 0, 0.2497, 0.25], ["Cu", "4c", 0, 0.5298, 0.25], ["Pu", "4a", 0, 0, 0], ["Se", "4c", 0, 0.922, 0.25], ["Se", "8f", 0, 0.3587, 0.572]], "relaxed_in": "r²SCAN+rVV10", "before_relaxation": {"source": "a calculated one from the Open Quantum Materials Database", "space_group": "Cmcm", "cell": {"a": 4.156, "b": 13.531, "c": 10.79}, "sites": [["Sr", "4c", 0, 0.2494, 0.25], ["Cu", "4c", 0, 0.5283, 0.25], ["Pu", "4a", 0, 0, 0], ["Se", "4c", 0, 0.9233, 0.25], ["Se", "8f", 0, 0.3599, 0.5705]]}}, "notes_on_the_results": {"notes": ["Through its 8 Se, Sr shares faces with 2 Sr, edges with 4 Sr, 3 Cu and 6 Pu, and corners with 4 Cu and 4 Pu. Through its 4 Se, Cu shares edges with 3 Sr and 4 Pu, and corners with 4 Sr and 2 Cu (Cu–Se–Cu 110°). Through its 6 Se, Pu shares edges with 6 Sr, 4 Cu and 2 Pu, and corners with 4 Sr and 2 Pu (Pu–Se–Pu 137°).", "The formation energy is relative to fcc Sr (ferromagnetic in r²SCAN+rVV10, unlike the real metal; the moments lower that metal by about 8 meV per Sr atom), fcc Cu, distorted δ-Pu (not its usual form, antiferromagnetic in r²SCAN+rVV10, unlike the real metal) and trigonal Se.", "The magnetic order is undecided, since the lowest states are too close to rank with confidence.", "The gap depends on the order: in r²SCAN+rVV10 and on the same k-points, another state, with opposed spins and no net moment, has a gap that is 0.05 eV wider.", "The band gap is indirect, from Γ to a point near k = (0.44, 0, 0). Both edges of the gap belong to the majority spin. The least direct gap within one spin lies at a point near k = (0, 0.78, 0). r²SCAN puts the filled 5f levels of plutonium too high and the empty ones too low, so the real gap may be much wider than r²SCAN's. Here k is in the reciprocal axes of the conventional cell.", "Spin–orbit coupling changes the gap by at most a third, and on average narrows the direct gaps by under a third of the least one, so the bands are taken not to be inverted by it.", "A run with spin–orbit coupling can settle in several states, so it was started both afresh and from the saved density of a run without the coupling. The start from the density gives the values with the coupling, since it ended 30 meV per Pu atom below the fresh start, which had a gap of 0.33 eV. These starts can't rule out a still lower state. Each run that read the density was on the DFT code, and its time includes a repeat of the run that saved it."]}, "run_times": {"relaxation_and_ground_state": ["The learned potential PET-OMat, first guess at the structure, which DFT may not use (12 atoms): 8 s on 4 vCPUs (AMD EPYC).", "r²SCAN+rVV10 single point, 2 runs (12 atoms, spin-polarised): 9.5 min (48 k-points) and 24 min (80 k-points, light settings) on 4 vCPUs (Intel Xeon).", "r²SCAN+rVV10 single point, 13 runs (spin-polarised): from 2.2 min (24 atoms, 72 k-points) to 11 min (24 atoms, 40 k-points, light settings) on 16 vCPUs, summing to 79 min.", "r²SCAN+rVV10 relaxation, with its SCF unconverged (12 atoms, 80 k-points, spin-polarised): 3.0 min on 16 vCPUs (Intel Xeon).", "r²SCAN+rVV10 relaxation, 2 runs (spin-polarised): 8.7 min (24 atoms, 72 k-points, 6 steps) and 13 min (12 atoms, 80 k-points, 7 steps) on 16 vCPUs (Intel Xeon).", "r²SCAN+rVV10 single point with band energies, 3 runs (12 atoms, spin-polarised): from 2.6 min (48 k-points, bands at 15 k-points) to 8.7 min (144 k-points, bands at 100 k-points) on 16 vCPUs (Intel Xeon), summing to 20 min.", "r²SCAN+rVV10+SOC single point with band energies, 2 runs (12 atoms, 48 k-points): 10 min (bands at 15 k-points) and 19 min (with a search for the band edges over many further k-points) on 16 vCPUs (Intel Xeon).", "r²SCAN+rVV10+SOC single point with band energies, 2 runs (12 atoms, 48 k-points): 26 min (bands at 15 k-points) and 61 min (with a search for the band edges over many further k-points) on 4 vCPUs (Intel Xeon).", "Together these used 49 vCPU-hours."]}}